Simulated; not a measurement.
{"formula": "NaAg2TcF8", "space_group": "P2/m", "property": "magnetic ground state among collinear orders", "method": {"name": "r²SCAN+rVV10", "program": "dft", "known_error": "On insulators without a U in our tests, it told rightly whether a magnet has a net moment or is an antiferromagnet in 124 of 135, missed measured ordered moments by 0.4 μB on average, and gave an order to 9 of 22 that really have none. Its competing phases and elements may have used any of our builds. Put on one zero, their energies agreed within 0.13 meV per atom in nine of ten, but about one magnetic run in fifty ended in another state."}, "notes": ["The moments are spins alone, and a site's is that within a sphere whose radius is about 0.4 of its atom's shortest bond. That holds only a third to three quarters of a 4d or 5d ion's spin.", "A label such as F1 counts that element's sites, in the structure's order.", "Without a U, the gap in r²SCAN+rVV10 of a compound with moments on an open d shell can be several times too narrow."], "caution": "Some of these results are doubtful; see the notes after them.", "values": {"magnetic_order": "antiferromagnetic", "kind_of_order_is_decided_in_this_method": true, "net_moment_μB_per_formula_unit": 0.0, "site_moments_μB": {"Ag": [0.29, -0.29], "Tc": [1.68, -1.68], "F1": [0.13, -0.13], "F3": [0.07, -0.07]}, "list_of_orders": [{"order": "the ground state's order (spins opposed in all of the Tc–Tc pairs at 4.67 Å, all at 5.27 Å and none at 6.98 Å)", "energy_meV_per_magnetic_atom": -2.2}, {"order": "parallel spins on Tc with Ag opposed", "energy_meV_per_magnetic_atom": 0}, {"order": "spins opposed in all of the Tc–Tc pairs at 4.67 Å, none at 5.27 Å and all at 6.98 Å", "energy_meV_per_magnetic_atom": 25}, {"order": "spins opposed in none of the Tc–Tc pairs at 4.67 Å, all at 5.27 Å and all at 6.98 Å", "energy_meV_per_magnetic_atom": 28}]}, "structure": {"cell": {"a": 4.662, "b": 6.982, "c": 5.274, "beta": 96.67}, "sites": [["Na", "1a", 0, 0, 0], ["Ag", "2l", 0.5, 0.2476, 0.5], ["Tc", "1b", 0, 0.5, 0], ["F", "2m", 0.3968, 0, 0.2596], ["F", "2n", 0.3657, 0.5, 0.2233], ["F", "4o", 0.1129, 0.2951, 0.7856]], "relaxed_in": "r²SCAN+rVV10", "starting_structure": "a calculated one from the Alexandria database"}, "ground_state": {"method": "r²SCAN+rVV10", "program": "dft", "energy_above_hull_meV_per_atom": 46}, "notes_on_the_results": {"notes": ["By their coarse meshes of k-points, the list's energies can be several meV off.", "The crystal's relaxation moved far from the starting structure.", "Spins are opposed in all of the Tc–Tc pairs at 4.66 Å and in all at 5.27 Å. The spins form alternating (1 0 −1) layers, 3.7 Å apart.", "This is the lowest state found from 22 collinear starts. The list's distances and energies, per Tc, are from rougher runs with fewer k-points, on the structure relaxed from parallel spins. With the two compared states relaxed and with the full k-points, this state lies 2.4 meV per Tc below the state whose large Tc spins are parallel. The list leaves out further states, from +30 up."]}}